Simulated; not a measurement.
{"formula": "SrPd2Al10", "space_group": "Cmcm", "property": "orbital make-up of the electronic states", "method": {"name": "r²SCAN, with Löwdin's projections of the states", "program": "our DFT code", "known_error": "In our tests on 61 crystals, our DFT code and VASP agreed within 0.05 eV on a centre and 1 point on a share nine times in ten, but another choice of orbitals often changes a share by 10 to 60% of itself, and typically moves a centre by 0.1 eV, or by 0.3 for an early metal's d and 0.7 for a metal's p."}, "notes": ["Our DFT code projects the states on free atoms' orbitals, made orthogonal by Löwdin's method, and our own script averages over energy, so counts and shares are approximate.", "A shell's centre is the mean energy of the middle 80% of its filled states, over all its element's atoms, and its marks are the means around their 10% and 90% points. Its count includes its share of the bonds, so a formally empty shell has one too.", "Energies are from the Fermi level, and states are counted down to −12 eV, or −17 for Al 3p. A shell may have gaps between its marks, so its centre is a mean and needn't be a level. Weight in a distant band can pull a mark far out, and the centre too.", "Densities of states are of both spins, and are converged to about 5%, except beside narrow peaks and in dips. Those at the Fermi level are averaged over about 0.1 eV, so beside a steep edge they take in its tail.", "The rest of the states lies in shells that aren't named, such as most elements' outer s, or in no orbital, as between the atoms. Most metals' empty p shells aren't projected on, so their neighbours' counts and shares take in part of that weight.", "The empty d shell of Sr is projected on for the shares, and not for the counts.", "The d shell of Sr is wide enough to take in part of the neighbours' states, so its weight at the Fermi level can be too high."], "structure": {"cell": {"a": 9.164, "b": 10.411, "c": 9.296}, "sites": [["Sr", "4c", 0, 0.1228, 0.25], ["Pd", "8d", 0.25, 0.25, 0], ["Al", "8e", 0.2232, 0, 0], ["Al", "8f", 0, 0.1632, 0.6044], ["Al", "8f", 0, 0.3864, 0.0615], ["Al", "8g", 0.143, 0.6211, 0.25], ["Al", "8g", 0.2352, 0.3699, 0.25]], "relaxed_in": "r²SCAN", "starting_structure": "a calculated one from the Alexandria database"}, "values": {"filled_shells": {"Pd 4d": {"electrons_per_atom": 9.3, "centre_eV": -4.76, "lower_mark_eV": -6.2, "upper_mark_eV": -3.0}, "Al 3p": {"electrons_per_atom": 2.2, "centre_eV": -4.26, "lower_mark_eV": -8.5, "upper_mark_eV": -1.1}}, "states_at_the_fermi_level_per_eV_per_atom": 0.36, "mean_states_per_eV_per_atom_in_ranges_from_the_fermi_level": {"−1.5 to 0 eV": 0.26, "−0.3 to 0 eV": 0.33, "0 to 0.3 eV": 0.36, "0 to 1.5 eV": 0.42}, "shares_at_the_fermi_level_percent": {"Al 3p": 49, "Pd 4d": 9, "Sr 4d": 7, "the rest": 35}, "states_at_the_fermi_level_per_eV_per_atom_of_its_element": {"Sr 4d": 0.35, "Pd 4d": 0.2, "Al 3p": 0.23}}, "ground_state": {"method": "r²SCAN", "program": "our DFT code", "energy_above_hull_meV_per_atom": 31, "magnetic_order": "none"}, "notes_on_the_results": {"notes": ["Within 1.5 eV of the Fermi level the density of states, per eV and atom and averaged over about 0.1 eV, is highest (0.47) at +1.45 eV. Within 1.5 eV of the Fermi level it is lowest (0.19) at −0.55 eV."]}, "run_times": {"this_property": ["Our DFT code, r²SCAN single point with density of states, 2 runs (26 atoms, 100 k-points, 700-point k-mesh for the density of states): 44 to 47 s each on 16 vCPUs (AMD EPYC).", "Of these, the runs added for the analysis of the shells (methods run: r²SCAN) used 13 vCPU-minutes.", "Of these, the runs added for the analysis of the Fermi level (methods run: r²SCAN) used 12 vCPU-minutes.", "A calculation may also rest on runs that weren't added for it."]}}